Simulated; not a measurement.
{"step": "N2O* → N2* + O*", "covered_by": "(EtCp)*, 3 in the cell, or 1.9 a nm²", "abbreviations": {"EtCp": "ethylcyclopentadienyl, C7H9"}, "face": "Rh(111)", "about": "Part of a network of reactions for the thermal atomic layer deposition of Rh on itself. The slab was cut from the crystal at rev-vdW-DF2's lattice (a = 3.811 Å), and is 6.6 Å thick, with its lowest 50% of atoms held. In rev-vdW-DF2's tests of this slab with Cl, CO and an adatom, a finer k-mesh than the energies' moved an energy of adsorption by up to 0.01 eV (0.6%), a wider cell (where the site was the same) by 0.04 eV (2.1%), and more held layers by 0.06 eV (3.0%), where the percentages are of those energies' mean size. The clean slab has no moment in rev-vdW-DF2, but r²SCAN+rVV10 has a magnetic state that is 3 meV an atom lower, which isn't used.", "method": "Plane-wave PAW DFT in our DFT code. rev-vdW-DF2 made the structures and vibrations, from starts that learned potentials proposed, and r²SCAN+rVV10, optB88-vdW and RPBE are single points on those structures. optB88-vdW is close kin to rev-vdW-DF2, so their agreement shows little. RPBE has no dispersion, so it binds large fragments too weakly, to the slab and to each other. A star marks what is adsorbed. Energies are electronic, with no zero-point energy unless they say so. PET-MAD ran with D3 dispersion. The slab is Rh100, with its lowest 50 atoms held, in a cell of 1.57 nm² by 25 Å, with a dipole correction. Its k-mesh is 2×2 shifted for structures and 3×3 for energies, which are extrapolated from a Gaussian smearing of 0.2 eV. Each energy had a search for lower electronic states. rev-vdW-DF2's also tested for a magnet, and the other methods have spin only where it found one. In a bond or a structure the slab's atoms are marked (s) and the layer's (l), and z is from the slab's highest atom under the layer alone. Atoms count as bonded within 1.22 times the sum of their covalent radii plus 0.1 Å, and hollows of different stacking aren't told apart. Wavenumbers are with the slab held still, so by the reduced mass the stretch of a bond to one of its atoms is too low, by up to about half where that atom is much the lighter. The layer is held still too, so the stretch of a heavy atom's bond to one of its light atoms can be several times too low. The layer's copies are spectators, and whatever the equation names is added to them. Every structure has that same count, which stay whole on the slab but are arranged anew, and its energy is taken against the layer alone, as its own search arranged it, which needn't be the lowest way. What is added can squeeze the spectators into the rest of a small cell, which can cost more than on a wide face at this coverage. Only a metal atom that is added, bare or in a complex, may bond to spectators, and not if one of its ligands is their like. Any other bond to one counts as another species, and so as another step. Whether such a layer would form, or last at a process's temperature, isn't tested here. Each reactant and product is at its lowest found, in a cell of its own with the whole layer. But N2O* was sought by landing the free molecule, so a lower form may lie behind a barrier. A path may pass through such a form, and the values still count from the given one.", "the_layer_alone_in_rev-vdW-DF2": {"copies_by_their_bonds": {"C to 1 Rh (×5)": 3}}, "search": "The learned potential PET-MAD began 18 scans and 40 guesses with the bonds half made, tried tops in 64 further arrangements of the spectators, and refined the lowest. DFT tried 3 of its lowest paths, and a lower one may exist. Moves between sites, of the spectators too, are taken to be faster than the step.", "known_errors": ["Against 15 barriers of small molecules on Ru, Rh, Ir and NiAl, derived from measurements (three are those of functionals that match molecular beams, one of them RPBE), the mean absolute error was 0.41 eV (46% of the mean size) in rev-vdW-DF2, 0.50 (55%) in r²SCAN+rVV10, 0.35 (39%) in optB88-vdW and 0.16 (18%) in RPBE. On average rev-vdW-DF2 put the 7 from the gas 0.56 eV (77%) too low, the 5 splittings on the surface 0.29 eV (31%) too low and the 3 recombinations 0.28 eV (22%) too high. In rev-vdW-DF2, 29 differences between them of over 0.2 eV (0.87 on average) were 58% off, and 86% had the right sign. So rev-vdW-DF2 missed our pass mark (0.2 eV and 25%, with differences under 50% off and 85% right in sign). RPBE met it. Trends between faces are barely tested. No measured case had a halogen, a precursor or a large ligand, or was on Mo or a silicide.", "That check is of clean faces. Among spectators only two values were checked, water's binding among O on Ru and CO's barrier to burning among O on Rh (with 0.44 of a layer, against the measured 0.5), and the mean absolute error was 0.18 eV (20% of the mean size) in rev-vdW-DF2, 0.33 (37%) in r²SCAN+rVV10, 0.18 (21%) in optB88-vdW and 0.27 (30%) in RPBE. These are too few for a pass.", "A lower arrangement may exist. A fragment that is no step's reactant has seldom had such a start.", "Of 161 random states and tops on covered faces, a search twice as long from another seed found one lower by over 0.1 eV for 29 (18%), by 1.12 eV at most, and only a higher one for 25. It found one for 1 of the 2 that had none.", "In 14 random cases with no spin in the narrower cells, VASP's r²SCAN+rVV10 gave the saddles' heights over their two ends within 0.008 eV of this program's on average (1.0% of their mean size), and 0.04 eV at worst."], "outcome": "In DFT a rough band between a minimum of the reactants and one of the products showed no saddle above both, so the top is the highest minimum on it.", "top_above_the_reactants_eV": {"covered": {"rev-vdW-DF2": 0.0, "r²SCAN+rVV10": 0.0, "optB88-vdW": 0.0, "RPBE": -0.01, "range": "0.01 eV, of values near zero (0.00 eV without RPBE)"}, "clean": {"rev-vdW-DF2": 0.21, "r²SCAN+rVV10": 0.24, "optB88-vdW": 0.1, "RPBE": 0.17}}, "top_above_the_free_molecule_eV": {"covered": {"rev-vdW-DF2": -0.85, "r²SCAN+rVV10": -1.06, "optB88-vdW": -0.94, "RPBE": 0.26, "range": "1.32 eV, 170% of their mean size (0.21 eV without RPBE)", "signs": "differ, but only by RPBE's"}, "clean": {"rev-vdW-DF2": -0.39, "r²SCAN+rVV10": -0.55, "optB88-vdW": -0.47, "RPBE": 0.39}}, "top_above_the_products_eV": {"covered": {"rev-vdW-DF2": 2.23, "r²SCAN+rVV10": 2.34, "optB88-vdW": 2.26, "RPBE": 2.57, "range": "0.34 eV, 14% of their mean size (0.11 eV without RPBE)"}, "clean": {"rev-vdW-DF2": 2.73, "r²SCAN+rVV10": 2.94, "optB88-vdW": 2.75, "RPBE": 2.74}}, "reaction_energy_eV": {"covered": {"rev-vdW-DF2": -2.23, "r²SCAN+rVV10": -2.34, "optB88-vdW": -2.26, "RPBE": -2.57, "range": "0.34 eV, 14% of their mean size (0.11 eV without RPBE)", "signs": "agree"}, "clean": {"rev-vdW-DF2": -2.52, "r²SCAN+rVV10": -2.7, "optB88-vdW": -2.65, "RPBE": -2.58}}, "rise_of_the_top_from_the_clean_face_eV": {"rev-vdW-DF2": -0.45, "r²SCAN+rVV10": -0.51, "optB88-vdW": -0.47, "RPBE": -0.13, "range": "0.38 eV, 97% of their mean size (0.06 eV without RPBE)", "signs": "agree"}, "entrance": "PET-MAD pressed the molecule through the layer onto the slab and lifted it off in several ways, and DFT relaxed only the highest point of the lowest one or two, with the height of its centre held and springs that keep its bonds from stretching far, which can raise it. A point whose layer then moved by over 0.8 Å is passed over, so the easiest way in may be lower. It lay 4.2 Å from the slab, and at -0.13 eV against the free molecule in rev-vdW-DF2. So no clear barrier over the gas was seen, but the potential may hide one further in. The layer moved by up to 0.3 Å in that relaxation, so a point further in may lie higher.", "rates": {"about": "By transition-state theory, at kT/h over the highest in free energy of the top and the two sides, with no tunnelling, diffusion or count of equivalent paths. Where two fragments meet, a constant is per site, and is to be multiplied by both coverages. The adsorbate's atoms vibrate harmonically on a rigid slab, with imaginary modes and those under 50 cm⁻¹ raised to that, which understates the entropy of what is loosely bound. They leave out the layer's own vibrations and the entropy of its arrangements.", "°C": [200, 300, 400], "forward": {"rev-vdW-DF2_zero_point_change_to_the_top_eV": 0.0, "rev-vdW-DF2_prefactor_over_the_top_at_300_°C_per_s": "1.2e+13", "log10_rate_constant_per_s": {"rev-vdW-DF2": [13.0, 13.1, 13.1], "r²SCAN+rVV10": [13.0, 13.1, 13.1], "optB88-vdW": [13.0, 13.1, 13.1], "RPBE": [13.0, 13.1, 13.1], "range": [0.0, 0.0, 0.0], "range_without_RPBE": [0.0, 0.0, 0.0]}}, "backward": {"rev-vdW-DF2_zero_point_change_to_the_top_eV": -0.01, "rev-vdW-DF2_prefactor_over_the_top_at_300_°C_per_s": "7.2e+12", "log10_rate_constant_per_s": {"rev-vdW-DF2": [-10.8, -6.7, -3.7], "r²SCAN+rVV10": [-12.0, -7.6, -4.5], "optB88-vdW": [-11.2, -6.9, -3.9], "RPBE": [-14.5, -9.7, -6.3], "range": [3.7, 3.0, 2.6], "range_without_RPBE": [1.2, 0.9, 0.8]}}, "from_the_gas": {"about": "Of an ideal gas that is trapped at every collision, and then either leaves or takes this step, on 15 sites a nm². It assumes a free way to where the path begins, which may be a ready hole in the layer, so the real chance may be orders of magnitude lower.", "collisions_per_site_and_s_at_10_Pa": [12000.0, 11000.0, 10000.0], "log10_chance_per_collision_if_the_way_in_is_free": {"rev-vdW-DF2": [0.0, 0.0, 0.0], "r²SCAN+rVV10": [0.0, 0.0, 0.0], "optB88-vdW": [0.0, 0.0, 0.0], "RPBE": [-6.1, -5.5, -5.0], "range": [6.1, 5.5, 5.0], "range_without_RPBE": [0.0, 0.0, 0.0]}}}, "in_rev-vdW-DF2": {"apart": {"N2O*": "N to 1 Rh; O to 1 Rh", "N2*": "N to 1 Rh", "O*": "O to 3 Rh"}, "along_the_path": {"before": {"eV_against_the_top_on_the_structures_mesh": 0.0, "parting_N2–O3_Å": 1.38, "bonded": "N to 1 Rh; O to 1 Rh"}, "top": {"eV_against_the_top_on_the_structures_mesh": 0.0, "parting_N2–O3_Å": 1.38, "bonded": "N to 1 Rh; O to 1 Rh"}, "after": {"eV_against_the_top_on_the_structures_mesh": -2.28, "parting_N2–O3_Å": 3.34, "bonded": "N to 1 Rh; O to 3 Rh"}}, "at_the_top": {"bonds_to_the_slab_Å": {"N1–Rh(s)": [1.99], "O3–Rh(s)": [2.08]}, "own_bonds_Å": {"N1–N2": 1.21, "N2–O3": 1.38}, "bader_charge_e": -0.83, "bader_charges_e": {"N1": -0.31, "N2": 0.09, "O3": -0.6}, "work_function_eV": {"the_layer_alone": 3.77, "with_it": 4.08}, "wavenumbers_cm-1": "112 124 162 310 382 396 578 694 1515", "to_the_nearest_spectators_Å": ["O3–H(l) 2.24", "O3–H(l) 2.25", "O3–H(l) 2.78"], "structure_Å": "N1 0.00 0.00 1.83; N2 -0.36 -0.97 2.45; O3 -0.94 -2.08 1.85; Rh(s) -0.07 0.33 -0.13; Rh(s) -1.42 -2.00 -0.17; H(l) -1.32 -4.25 2.25; H(l) -2.84 -0.98 2.34; H(l) 1.44 -3.41 2.37"}}, "notes": ["Some of the clean face's values are from a cell of another width.", "In RPBE the reactant lies above the free molecule at this structure, so barriers and rates from that state mean little there."], "notes_on_the_results": {"doubts": ["Another path has a saddle in rev-vdW-DF2, at +0.12 eV from this top."]}, "run_times": ["a search for a fragment's layers with the learned potential PET-MAD (196 atoms): 5,414 s on 16 vCPUs (AMD EPYC).", "anneals by molecular dynamics, and relaxations with a learned potential, and not DFT (148 atoms): 151 s on one shared H100.", "relaxations with a learned potential, and not DFT (148 atoms): 2 s on one shared H100.", "rev-vdW-DF2 relaxation of a slab in our DFT code, 4 runs (148 atoms): 280 to 813 s each on 16 vCPUs (AMD EPYC).", "rev-vdW-DF2 single point on a slab in our DFT code, with a search for lower electronic states, 4 runs (148 to 151 atoms): 108 to 2,357 s each on 16 vCPUs (AMD EPYC, Intel Xeon).", "a search for a fragment's poses with the learned potential PET-MAD (103 atoms): 685 s on 16 vCPUs (AMD EPYC).", "a search for a step's saddles with the learned potential PET-MAD, 2 runs (103 to 151 atoms): 1,545 to 2,997 s each on 16 vCPUs (AMD EPYC, Intel Xeon).", "a search for a fragment's poses among spectators with the learned potential PET-MAD (151 atoms): 887 s on 16 vCPUs (Intel Xeon).", "rev-vdW-DF2 search for a saddle and its ends in our DFT code, with the learned potential PET-MAD choosing the steps (151 atoms): 3,900 s on 16 vCPUs (AMD EPYC).", "r²SCAN+rVV10 single point on a slab in our DFT code, with a search for lower electronic states, 2 runs (148 to 151 atoms): 532 to 562 s each on 16 vCPUs (AMD EPYC, Intel Xeon).", "optB88-vdW single point on a slab in our DFT code, with a search for lower electronic states, 2 runs (148 to 151 atoms): 113 to 185 s each on 16 vCPUs (AMD EPYC).", "RPBE single point on a slab in our DFT code, with a search for lower electronic states, 2 runs (148 to 151 atoms): 149 to 156 s each on 16 vCPUs (AMD EPYC, Intel Xeon).", "rev-vdW-DF2 force constants of an adsorbate by finite differences in our DFT code (151 atoms): 2,476 s on 16 vCPUs (Intel Xeon)."]}